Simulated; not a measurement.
{"formula": "CeAsTe", "space_group": "I4/mmm", "property": "band gap", "method": {"name": "HSE06, without phonons or spin–orbit coupling", "program": "dft", "known_error": "In our tests HSE06 left no gap in two magnets that are measured to have one of about 1 eV or more."}, "notes": ["The calculation keeps the crystal's symmetry, so it could miss a gap that needs orbitals or charges to order, or atoms to pair.", "The remaining notes are on the crystal's structure and ground state.", "r²SCAN leaves the 4f electron of trivalent Ce at the Fermi level, which can make an insulator a metal. A partly filled 4f shell has several states in r²SCAN, and a calculation can end in one that is up to 0.1 eV per atom above the lowest.", "r²SCAN+rVV10 can give a metal moments that are too large, or that the real one lacks, and can choose the wrong order."], "caution": "Some of these results are doubtful; see the notes after them.", "values": {"band_gap_eV": 0.0, "sizes_of_the_largest_moments_within_atomic_spheres_μB": {"Ce": 0.99}}, "structure": {"cell": {"a": 4.202, "c": 17.984}, "sites": [["Ce", "4e", 0, 0, 0.1245], ["As", "4c", 0, 0.5, 0], ["Te", "4e", 0, 0, 0.3132]], "relaxed_in": "r²SCAN+rVV10", "starting_structure": "a guess, made by putting other elements into another crystal's structure, and relaxing or resizing it with learned potentials"}, "ground_state": {"method": "r²SCAN+rVV10", "program": "dft", "energy_above_hull_meV_per_atom": 28, "band_gap_eV": 0.0, "band_gap_with_spin_orbit_eV": 0.0, "magnetic_order": "antiferromagnetic"}, "notes_on_the_results": {"notes": ["HSE06's state is the lower of two that were found with the d or f orbitals filled differently, by 3 meV per atom.", "The remaining notes are on the crystal's structure and ground state.", "The crystal lies 28 meV per atom above another structure of this formula, one built by analogy with a form of PrAsTe, in space group Pnma."]}, "run_times": {"this_property": ["HSE06 single point with band energies (12 atoms, 50 k-points, bands at 8 k-points, spin-polarised): 17 min on 16 vCPUs (Intel Xeon).", "HSE06 single point with band energies (12 atoms, 50 k-points, bands at 8 k-points, spin-polarised): 11 min on 32 vCPUs (Intel Xeon).", "PBEsol+U single point, 2 runs (12 atoms, 16 k-points, spin-polarised): 36 to 40 s each on 4 vCPUs (Intel Xeon).", "PBEsol+U search for the lowest filling of the orbitals (12 atoms, 16 k-points, spin-polarised, light settings): 60 s on 4 vCPUs (Intel Xeon).", "Together these used 11 vCPU-hours."]}}